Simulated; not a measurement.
{"formula": "Ag2GaAlO4", "space_group": "P-3m1", "property": "point defect", "of": {"defect": "Mg on Al's site"}, "method": {"name": "r²SCAN supercell at one k-point, searched from several starting structures in PBEsol, corrected for its size, and set against HSE06's band edges", "program": "VASP 6.6.1, with our DFT code for the band edges and the permittivity, and pydefect 0.10.1 for the correction", "known_error": "Twenty-four acceptors' levels were 0.26 eV from measured ones on average, and mostly too deep, and localised holes were up to 0.8 eV too deep; formation energies were 0.5 eV off for Schottky and Frenkel pairs, nearly all in halides, and a like calculation of neutral oxygen vacancies was 0.8 eV off."}, "notes": ["Charges from +1 to −1 were calculated, in a supercell of 96 atoms whose images lie 10.2 Å apart. There, at one mean-value k-point, away from Γ, VASP relaxed eight defect structures with PBEsol, and then, with r²SCAN, the best at each charge that the defect held. A relaxation stops, often at its first step in the second functional, once it is predicted to gain under 4 meV more in the first or 8 meV in the second, and that gain is counted. One that runs out of steps may have up to 50 meV left. The size correction (after Kumagai and Oba) uses a static permittivity of 8.2 to 11.4 by axis.", "The remaining notes are on the crystal's structure and ground state.", "r²SCAN puts Cu's and Ag's filled d levels too high, so such a compound's gap is typically 0.8 to 1.5 eV too narrow, and can close."], "caution": "Some of these results are doubtful; see the notes after them.", "structure": {"cell": {"a": 2.931, "c": 12.349}, "sites": [["Ag", "2d", "1/3", "2/3", 0.253], ["Ga", "1a", 0, 0, 0], ["Al", "1b", 0, 0, 0.5], ["O", "2d", "1/3", "2/3", 0.0827], ["O", "2d", "1/3", "2/3", 0.4238]], "relaxed_in": "r²SCAN", "starting_structure": "a calculated one from the Open Quantum Materials Database"}, "values": {"host_band_gap_eV": 2.42, "stable_charges": [0, -1], "further_charges_may_be_stable": true, "transition_levels": [{"charges": "0/-1", "above_valence_band_eV": 0.36, "below_conduction_band_eV": 2.06}], "formation_energy_with_fermi_level_at_valence_band_top_eV": {"0": 1.54, "-1": 1.9}, "formation_energy_with_fermi_level_in_mid_gap_eV": 0.68, "growth_for_these_energies": {"chemical_potentials_from_elements_at_0_K_eV": {"Mg": -5.46, "Al": -6.89}, "in_equilibrium_with": ["the phases into which the crystal would decompose, in its place", "elemental Ag", "solid AgAlO₂ from the Materials Project", "solid AgGaO₂ from the Materials Project", "solid Al₂O₃ from the Materials Project", "solid MgGaAlO₄ from OQMD"]}, "unpaired_electrons": {"0": 1, "-1": 0}}, "ground_state": {"method": "r²SCAN", "program": "our DFT code", "energy_above_hull_meV_per_atom": 8, "magnetic_order": "none"}, "notes_on_the_results": {"notes": ["Aligned by the mean electrostatic potential, HSE06's valence-band top lies 0.69 eV below r²SCAN's, and its conduction-band bottom 0.24 eV above r²SCAN's, whose gap is 1.49 eV with the supercell's settings. Unless it is said below, a deep level stays put while those edges move, so its depth changes by that edge's shift.", "At the level (0/−1) the hole is localised on and around one Ag (one with 2 O neighbours), though it is at the point of spreading. Its energy is taken from the orbital that it empties, in the distorted cell with that orbital filled, since r²SCAN would spread it out, and moves with the valence-band top from r²SCAN to HSE06. In our tests holes that spread this far over their neighbours came out 0.2 to 0.3 eV too deep in a cell of the usual size. It isn't known whether the defect can turn positive, since no starting structure put a second hole into the first one's distortion.", "At a charge of −1, it has 6 O at 2.06 Å, where Al had 6 O at 1.94 Å. At a charge of 0 the defect has the localised hole. 20% of its orbital is on one Ag, with 26% in all on three more Ag, up to 5.1 Å away. The first Ag's 2 bonds to O, of 2.08 to 2.11 Å, shorten by between 0.05 and 0.11 Å.", "By these energies the crystal can't form from O₂ at 1000 K and 1 bar (−1.10 eV for O), so, of the growths that its competing phases allow, the one that needs the least of that gas is taken, whether or not it is the best. These energies put the crystal 8 meV per atom above its competing phases of other formulas, which is within the functional's error, so it is taken as level with them, which narrows the chemical potentials' range or fixes them.", "The following capture's numbers are only for information, and aren't settled, since the carrier is loosely trapped, and in GaN such a one's emission came out 0.8 eV too low. At a charge of 0 the defect can capture an electron from the conduction-band bottom, which frees 2.06 eV. The atoms then move, by 1.0 amu^½ Å in mass-weighted distance, and give 0.41 eV to phonons, so the emission peaks at 1.65 eV. Of that relaxation, 0.12 eV is the correction for the cell's size, mostly for the ions' polarisation beyond it. The motion and its forces are only those within the cell. By the forces that set off that motion, the phonons' mean energy is 77 meV, and so the Huang–Rhys factor is 5.3. That makes the band 0.42 eV wide at half its height in the cold, and 0.44 eV at 300 K. The two states' parabolas cross 1.7 eV up, which is the classical barrier to capture without light. Any error in HSE06's gap passes into these energies.", "Whether the perfect crystal traps a hole as deeply isn't known.", "With the Fermi level less than 0.53 eV below the conduction-band bottom its energy is below zero, so it would form until it had pushed the Fermi level back.", "Only the nearest neighbours are listed, so longer bonds may be left out. HSE06 often makes so wide a gap too narrow, by a few tenths of an eV or, in the widest, by over 2 eV, so levels may lie further from one edge or both than is given, and one just inside the true gap may be missed. The edges' error also passes into the formation energies of charged states, and of those with a shallow or localised carrier."]}, "run_times": {"this_property": ["Our DFT code, r²SCAN single point (8 atoms, 128 k-points): 5 s on 4 vCPUs (AMD EPYC).", "Our DFT code, HSE06 single point with band energies (8 atoms, 225 k-points, bands at 3 k-points): 62 s on 16 vCPUs (AMD EPYC).", "Our DFT code, r²SCAN single point with band energies (8 atoms, 225 k-points, bands at 4 k-points): 7 s on 4 vCPUs (AMD EPYC).", "Our DFT code, r²SCAN DFPT Γ-point phonons, permittivity and Born charges with their ground state (8 atoms, 225 k-points, further k-points of its own for the field's response): 18 s on 16 vCPUs (AMD EPYC).", "pydefect, finite-size charge corrections, 11 runs: 2 to 3 s each on 4 vCPUs (AMD EPYC), summing to 27 s.", "Its runs, timed or not, include those on the perfect crystal, and any on an element, but not those behind its hull of competing phases."]}}